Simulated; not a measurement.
{"formula": "Ba2YCu4O8", "space_group": "Cmmm", "property": "relaxed structure and ground state", "method": {"name": "RPBE", "program": "dft", "in_general": "The crystal is relaxed with density functional theory in a plane-wave PAW code, using RPBE, a GGA functional, with spin. DFT starts from a learned potential's guess (PET-MAD or PET-OMat) where that lies near the starting structure, and from the starting structure too where the guess goes far. A few collinear magnetic orders are tried wherever a moment survives, and the relaxation keeps the starting symmetry unless such an order lowers it. All this is at 0 K, for perfectly ordered crystals, without zero-point energy, spin–orbit coupling, a Hubbard U or long-range dispersion forces."}, "values": {"volume_Å3_per_atom": 14.42, "density_g_per_cm3": 5.72, "formation_energy_eV_per_atom": -1.52, "band_gap_eV": 0.0, "magnetic_order": "none"}, "structure": {"cell": {"a": 3.92, "b": 28.13, "c": 3.924}, "sites": [["Ba", "4i", 0, 0.1353, 0], ["Y", "2a", 0, 0, 0], ["Cu", "4j", 0, 0.2869, 0.5], ["Cu", "4j", 0, 0.4402, 0.5], ["O", "4i", 0, 0.4485, 0], ["O", "4j", 0, 0.0511, 0.5], ["O", "4j", 0, 0.2191, 0.5], ["O", "4j", 0, 0.353, 0.5]], "relaxed_in": "RPBE", "starting_structure": "a measured one from the Crystallography Open Database", "before_relaxation": {"space_group": "Cmmm", "cell": {"a": 3.871, "b": 27.231, "c": 3.84}, "sites": [["Ba", "4i", 0, 0.135, 0], ["Y", "2a", 0, 0, 0], ["Cu", "4j", 0, 0.287, 0.5], ["Cu", "4j", 0, 0.4386, 0.5], ["O", "4i", 0, 0.4475, 0], ["O", "4j", 0, 0.0521, 0.5], ["O", "4j", 0, 0.2182, 0.5], ["O", "4j", 0, 0.3544, 0.5]]}}, "measured": ["Measured at 295 K: a = 3.871 Å, b = 27.231 Å and c = 3.840 Å (Lightfoot et al., Acta Crystallographica C, 1991; COD 1000031). The relaxed volume is 6.9% larger. In the measured cell, the relaxed fractional coordinates put every atom within 0.05 Å of its measured place."], "notes_on_the_results": {"notes": ["Relaxed Ba₂YCu₄O₈: space group Cmmm, 15 atoms in the primitive cell, 14.42 Å³ per atom, 5.72 g/cm³", "Neighbours: Ba has 10 O (4 at 2.79, 4 at 3.07 and 2 at 3.08 Å). Y has 8 O (4 at 2.43 and 4 at 2.44 Å) [YO₈ cube]. Cu1 has 4 O (1 at 1.86, 1 at 1.91 and 2 at 1.97 Å) [CuO₄ square, angles 85 to 95°]. Cu2 has 5 O (4 at 1.98 and 1 at 2.45 Å) [CuO₅ square pyramid]. O1 and O2 have 2 Cu at 1.98 Å (166° apart), 2 Y at 2.43 to 2.44 Å and 2 Ba at 3.07 to 3.08 Å. O3 has 3 Cu (1 at 1.91 and 2 at 1.97 Å) and 2 Ba at 3.07 Å. O4 has 2 Cu at 1.86 and 2.45 Å (180° apart) and 4 Ba at 2.79 Å. The shortest Cu–Cu distance is 2.85 Å, Y–Cu 3.24 Å, Ba–Cu 3.49 Å, Ba–Y 3.81 Å, Ba–Ba 3.92 Å and Y–Y 3.92 Å.", "Formation energy: −1.520 eV per atom, from bcc Ba (space group Im-3m), hcp Y (space group P6_3/mmc), fcc Cu (space group Fm-3m) and O₂ molecules.", "Magnetism: no moments. No lower state came from starting with parallel or opposed spins.", "Band gap (RPBE): none, so it is a metal. The density of states at the Fermi level, averaged over about 0.1 eV, is 0.24 per eV per atom."]}, "run_times": {"this_calculation": ["RPBE single point, 11 runs (15 atoms): from 7 s (120 k-points, light settings) to 22 s (42 k-points, spin-polarised) on 4 vCPUs (AMD EPYC), summing to 2.5 min.", "RPBE single point, 8 runs: from 10 s (30 atoms, 60 k-points, spin-polarised, light settings) to 29 s (30 atoms, 96 k-points, spin-polarised, light settings) on 16 vCPUs, summing to 2.3 min.", "RPBE relaxation (15 atoms, 196 k-points, 7 steps): 17 s on 16 vCPUs (Intel Xeon).", "RPBE single point with band energies (15 atoms, 200 k-points, bands at 204 k-points): 11 s on 16 vCPUs (AMD EPYC).", "Together these used 55 vCPU-minutes."]}}